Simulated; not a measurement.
{"formula": "YGe", "space_group": "I4_1/amd", "property": "surface energy and work function", "of": {"face": "(1 0 1)", "termination": "Y, with Ge at 0.56 Å and Y at 1.01 Å beneath it as cut"}, "method": {"name": "r²SCAN on a slab", "program": "dft", "known_error": "In our r²SCAN tests on four faces of Fe and Ni, work functions were 0.25 to 1.0 eV too low, and Fe's mean surface energy matched measurement; other magnets' are untested."}, "notes": ["The slab was started in the crystal's magnetic order, and no other was tried at the face.", "The surface stress is rough: in our test on one face of a metal, it went from 0.8 to 1.9 N/m with the mesh and the thickness.", "The cut breaks 22.1 Y–Ge (2.97 to 3.17 Å), 6.6 Y–Y (3.62 Å) and 2.2 Ge–Ge (2.76 Å) bonds per nm², for the two new faces together.", "The slab is bare and stoichiometric. A learned potential (PET-OMat) chose its cut and starting positions, from which r²SCAN relaxed it. A reconstruction may have been missed, and no other thickness was tried."], "caution": "The crystal's structure or ground state is in some doubt; see the notes after the results.", "values": {"surface_energy_J_per_m2": 1.3, "work_function_eV": 2.95, "tensile_surface_stress_averaged_over_directions_N_per_m": 1.6, "outer_atoms_move_out_from_slab_middle_A": {"Y": -0.18}}, "structure": {"origin_choice": 2, "cell": {"a": 4.117, "c": 21.561}, "sites": [["Y", "8e", 0, 0.25, 0.0691], ["Ge", "8e", 0, 0.25, 0.2073]], "relaxed_in": "r²SCAN", "starting_structure": "a calculated one from the Alexandria database", "slab": {"atoms": 24, "thickness_A": 12.1, "surface_cell": {"a": 4.12, "b": 11.17, "gamma": 100.6}}}, "ground_state": {"method": "r²SCAN", "program": "dft", "energy_above_hull_meV_per_atom": 29, "magnetic_order": "ferromagnetic", "kind_of_order_is_decided_in_this_method": false}, "notes_on_the_results": {"notes": ["The remaining notes are on the crystal's structure and ground state.", "The crystal lies 29 meV per atom above another structure of this formula, one from the Materials Project in space group Cmcm.", "The magnetic order is undecided, since the lowest states are too close to rank with confidence. DFT often gives a metal weak moments that the real one lacks, so this one's may not be real."]}, "run_times": {"this_property": ["The learned potential PET-OMat, first guess at the structure, which DFT may not use (8 atoms): 14 s on 4 vCPUs (AMD EPYC).", "The learned potential PET-OMat, screening and relaxations of candidate slabs, 3 runs (at most 96 atoms): from 44 s (1 face) to 2.5 min (13 faces) on 16 vCPUs (AMD EPYC), summing to 3.9 min.", "r²SCAN relaxation in a fixed cell, 4 runs (spin-polarised, cell with vacuum): from 11 s (8 atoms, 81 k-points, 4 steps) to 6.5 min (24 atoms, 27 k-points, 15 steps) on 16 vCPUs, summing to 9.6 min.", "r²SCAN single point (8 atoms, 196 k-points, cell with vacuum): 30 s on 4 vCPUs (AMD EPYC).", "r²SCAN single point, 6 runs: from 26 s (8 atoms, 1,372 k-points) to 10 min (24 atoms, 70 k-points, spin-polarised, cell with vacuum) on 16 vCPUs, summing to 21 min.", "Together these used 9.2 vCPU-hours.", "These runs were for 3 cuts of its faces together."]}}